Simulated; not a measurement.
{"formula": "Cu2HfIn", "space_group": "Fm-3m", "property": "electron–phonon coupling and superconductivity", "method": {"name": "Harmonic phonons and their coupling to the electrons by linear response in PBEsol, with spin–orbit coupling, and then the isotropic Eliashberg equations, with an assumed μ* of 0.13, the conventional value (arXiv:cond-mat/9604124), which we take at the phonons' root mean square energy", "program": "dft", "known_error": "In our tests on 11 heavy superconductors it gave 0.4 to 3.4 times the measured transition temperatures, and typically 0.8 times."}, "notes": ["The mesh of phonons stands for a supercell 13 Å wide. The electrons' smearing of 0.4 eV, with which the phonons were calculated, can hide a weak charge-density wave. For the sums over the Fermi surface, the phonons and their coupling were interpolated onto a much denser mesh.", "A transition temperature of zero means that none was found down to 0.1 K.", "It's in PBEsol since we don't run r²SCAN's linear response with spin–orbit coupling."], "caution": "Some of these results are doubtful; see the notes after them.", "structure": {"cell": {"a": 6.349}, "sites": [["Cu", "8c", 0.25, 0.25, 0.25], ["Hf", "4a", 0, 0, 0], ["In", "4b", 0.5, 0.5, 0.5]], "relaxed_in": "r²SCAN", "starting_structure": "a calculated one from the Materials Project"}, "values": {"electron_phonon_coupling_lambda": 0.29, "lambda_by_the_element_that_moves": {"Cu": 0.13, "Hf": 0.1, "In": 0.07}, "three_lowest_branches_share_of_lambda_percent": 53, "most_strongly_coupled_share_of_the_zone_that_gives_half_of_lambda_percent": 41, "superconducting_temperature_K": 0.0, "superconducting_temperature_at_other_mu_star_K": {"0.10": 0, "0.16": 0}, "superconducting_temperature_anisotropic_K": 0.0, "sommerfeld_coefficient_with_phonon_enhancement_mJ_per_K2_per_mol_of_formula_units": 3.9, "states_of_both_spins_at_fermi_level_per_eV_per_atom": 0.32, "plasma_energy_eV": 5.5, "root_mean_square_fermi_speed_1e6_m_per_s": 0.75, "coupling_weighted_logarithmic_mean_phonon_energy_meV": 12, "coupling_weighted_root_mean_square_phonon_energy_meV": 14, "lambda_times_mean_square_phonon_energy_meV2": 55, "phonon_energy_below_which_half_of_lambda_lies_meV": 11, "highest_phonon_energy_meV": 24}, "ground_state": {"method": "r²SCAN", "program": "dft", "energy_above_hull_meV_per_atom": 0, "magnetic_order": "none"}, "notes_on_the_results": {"notes": ["The values aren't for the structure given, but for the one to which it relaxes again in PBEsol without spin–orbit coupling, where its volume is 1.7% smaller.", "With an eighth of the points on the mesh for the Fermi surface, λ comes out within 1%. The full mesh's density of states is within 3% of the converged one. The phonons' own mesh wasn't refined. The phonons were calculated directly at none of the wavevectors that would double the primitive cell, so an instability there could be missed."]}, "run_times": {"this_property": ["PBEsol single point (4 atoms, 5×5×5 k-mesh): 4 s on 4 vCPUs (Intel Xeon 6975P-C).", "PBEsol relaxation (4 atoms, 9×9×9 k-mesh, 5 steps): 7 s on 4 vCPUs (Intel Xeon 6975P-C).", "PBEsol relaxation (4 atoms, 15×15×15 k-mesh, 4 steps): 4 s on 16 vCPUs (AMD EPYC).", "PBEsol+SOC DFPT electron–phonon coupling with its ground state, Boltzmann resistivity and Eliashberg equations (4 atoms, 9×9×9 k-mesh, 3×3×3 q-mesh, 22×22×22 fine k- and q-mesh): 26 min on 60 vCPUs (Intel Xeon).", "Together these used 26 vCPU-hours."]}}